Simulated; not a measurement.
{"formula": "Cd4Te3Se", "space_group": "P-43m", "property": "Seebeck coefficient against doping and temperature", "of": {"carriers": "electrons"}, "method": {"name": "Boltzmann equation at a constant relaxation time, on HSE06's bands with spin–orbit coupling, as our own script fitted them to its levels and r²SCAN's", "program": "The DFT code and BoltzTraP2 26.3.1", "known_error": "In our tests on 16 doped crystals with gaps under 1 eV in r²SCAN, it missed 66 measured coefficients by 20 μV/K in the median, and nine in ten by under 70."}, "notes": ["BoltzTraP2 interpolated the bands from 58 k-points that symmetry leaves distinct, and misses further points near the edges by about 1 meV.", "Each mass is that of one parabolic band with as many electrons and the same conductivity or Seebeck coefficient.", "While one sign of carrier conducts, the coefficient depends on how the relaxation time changes with energy, and not on its length. The second set of values has scattering in proportion to the density of states, which in doped crystals missed measurements by more, nearly always falling short, and sometimes had the wrong sign.", "The highest power factor is sought among the dopings of 10¹⁷ to 10²¹ per cm³ that give the coefficient the carriers' own sign, and leave the Fermi level within 0.5 eV of the gap.", "Doping only moves the Fermi level in the static crystal's bands, which is crude at 10²¹ per cm³. Phonon drag and polarons are left out, and whether the crystal can be so doped or so heated isn't calculated.", "The remaining notes are on the crystal's structure and ground state.", "Without spin–orbit coupling, a narrow gap in r²SCAN+rVV10 of a compound of Sb, Te, Hg or Tl can be too wide as well as too narrow.", "With spin–orbit coupling a gap in r²SCAN+rVV10 is usually too narrow, so it needn't be nearer the real one than the gap without."], "caution": "Some of these results are doubtful; see the notes after them.", "structure": {"cell": {"a": 6.414}, "sites": [["Cd", "4e", 0.2409, 0.2409, 0.2409], ["Te", "3c", 0, 0.5, 0.5], ["Se", "1a", 0, 0, 0]], "relaxed_in": "r²SCAN+rVV10", "starting_structure": "an ordered model of a disordered alloy, made by putting other elements into a structure from the Materials Project or the Crystallography Open Database and relaxing it with the learned potential PET-OMat"}, "values": {"net_doping_per_cm3": [1e+18, 1e+19, 1e+20, 1e+21], "seebeck_coefficient_microvolt_per_K": {"300 K": [-206, -68, null, null], "600 K": [-295, -126, null, null], "900 K": [-353, -172, null, null]}, "seebeck_coefficient_with_scattering_by_density_of_states_microvolt_per_K": {"300 K": [-156, -35, null, null], "600 K": [-236, -75, null, null], "900 K": [-288, -111, null, null]}, "conductivity_over_relaxation_time_1e18_per_ohm_m_s": {"300 K": [0.26, 2.2, null, null], "600 K": [0.24, 2.1, null, null], "900 K": [0.21, 2.0, null, null]}, "undoped_seebeck_coefficient_microvolt_per_K": {"600 K": -678, "900 K": -442}, "undoped_seebeck_coefficient_with_scattering_by_density_of_states_microvolt_per_K": {"600 K": -976, "900 K": -650}, "undoped_conductivity_over_relaxation_time_1e18_per_ohm_m_s": {"600 K": 4e-05, "900 K": 0.0032}, "undoped_carriers_of_each_sign_per_cm3": {"600 K": 140000000000000.0, "900 K": 1.2e+16}, "fermi_level_above_the_conduction_band_bottom_eV": {"300 K": [0.02, 0.15, null, null], "600 K": [-0.04, 0.13, null, null], "900 K": [-0.12, 0.1, null, null]}, "conductivity_mass_in_electron_masses": {"300 K": [0.11, 0.13, null, null], "600 K": [0.12, 0.13, null, null], "900 K": [0.13, 0.14, null, null]}, "seebeck_mass_in_electron_masses": {"300 K": [0.1, 0.11, null, null], "600 K": [0.11, 0.11, null, null], "900 K": [0.11, 0.12, null, null]}, "highest_power_factor_over_relaxation_time_1e10_W_per_m_K2_s": {"300 K": 1.2, "600 K": 3.4, "900 K": 6.1}, "doping_at_that_power_factor_per_cm3": {"300 K": 3e+18, "600 K": 9e+18, "900 K": 2e+19}, "seebeck_coefficient_at_that_power_factor_microvolt_per_K": {"300 K": -132, "600 K": -133, "900 K": -133}, "gap_of_these_bands_eV": 1.17}, "ground_state": {"method": "r²SCAN+rVV10", "program": "dft", "energy_above_hull_meV_per_atom": 11, "magnetic_order": "none"}, "notes_on_the_results": {"notes": ["The bands are r²SCAN's, corrected by a fit to HSE06's own levels at 34 k-points. Near the edges the fit misses a point that is left out of it by about 1 meV, on average.", "The bands have a gap of 1.17 eV, against a gap of 0.84 eV in r²SCAN with spin–orbit coupling.", "Within 0.3 eV of their bottom, the conduction bands have minima at Γ (one valley).", "The undoped values hang on the gap, and the coefficient above all on the assumption that electrons and holes have the same relaxation time. At 600 and 900 K they hold only for a perfect crystal, since a real one's defects can outnumber so few carriers. At 600 K the coefficient can be tens of μV/K off, since the sums count no state over 18 kT from the Fermi level. At 300 K the gap is too wide for the sums to give them.", "A null Seebeck coefficient at one doping is where the Fermi level would lie over 0.5 eV beyond the gap, which wasn't calculated."]}, "run_times": {"this_property": ["r²SCAN single point, 2 runs (8 atoms): 7 s (32 k-points) and 11 s (128 k-points) on 4 vCPUs (AMD EPYC).", "r²SCAN single point with band energies, 2 runs (8 atoms, 32 k-points): 4 s (bands at 2 k-points) and 7 s (bands at 19 k-points) on 4 vCPUs (AMD EPYC).", "r²SCAN+SOC single point with band energies, 3 runs (8 atoms, 32 k-points): from 26 s (bands at 10 k-points) to 43 s (bands at 14 k-points) on 4 vCPUs (AMD EPYC), summing to 97 s.", "r²SCAN+SOC single point with band energies, 2 runs (8 atoms, 32 k-points): 12 s (bands at 16 k-points) and 25 s (bands at 46 k-points) on 16 vCPUs (AMD EPYC).", "Gaussian-process model of a hybrid's correction to the bands, 3 runs: 1 s each on 4 vCPUs (AMD EPYC), summing to 3 s.", "HSE06+SOC single point with band energies, 3 runs (8 atoms, 3×3×3 k-mesh, light settings): from 68 s (bands at 9 k-points) to 1.9 min (bands at 12 k-points) on 32 vCPUs (AMD EPYC), summing to 4.8 min.", "BoltzTraP2, band interpolation and Boltzmann transport (8 atoms, 10 bands, 58 irreducible k-points): 4 s on 4 vCPUs (AMD EPYC).", "BoltzTraP2, band interpolation and search for valleys (8 atoms, 10 bands, 58 irreducible k-points): 4 s on 4 vCPUs (AMD EPYC).", "Together these used 2.9 vCPU-hours."]}}